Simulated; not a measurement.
{"material": "Pa-3 PdAs₂(110) on Pm-3n Mo₃Ga(110)", "family": "joints between two conductors", "design": {"substrate": "Mo3Ga", "film": "PdAs2", "fit": 1}, "method": "One abrupt interface between two stoichiometric slabs in vacuum, at 0 K, with the film strained to the substrate. Each crystal was relaxed beforehand in r²SCAN+rVV10 in VASP. The learned potential PET-MAD ranked its faces and endings, and with D3 chose the arrangement, and but for a ferromagnet set the film's thinning and inner displacements and each slab's far face, which DFT holds as they are. r²SCAN+rVV10 in our DFT code (PAW, 480 eV, dipole correction) relaxed up to 6 Å on each side of the interface, and the same atoms of each slab alone, for up to three pairs of endings. The values are those of the pair with the highest work of separation less what its two cuts cost in the potential.", "check_against_measurements": {"summary": "The works were compared with published values for 30 pairs. The 6 pairs of solid elements, whose values rest on estimated surface energies, were 0.27 J/m² off (root mean square), but the 24 of a metal on a carbide, nitride or boride, mostly measured as liquid drops and then raised by 28% (the median by which the solid metals' calculated surface energies exceed their liquids' measured surface tensions), were 1.3 J/m² too high on average, and their differences hardly beat predicting none (1.15 against 1.26 J/m²). The work functions of 41 faces, nearly all of elements, were 0.31 eV off, and 0.11 eV too low on average. Works between other compounds, and the distance, are unchecked. About a fifth of the library was added after this comparison: most of its magnets, ordered alloys and semimetals, every crystal of over 24 atoms, and those with Pr, Nd or a noble gas.", "properties": {"work of separation": {"bar": "missed, with an error in a change of 1.18 J/m², against a bar of 0.45 and 1.44 for predicting no change", "least_change_taken_as_resolved": "1.45 J/m²"}, "contact potential": {"bar": "missed, with an error in a change of 0.41 eV, against a bar of 0.30 and 0.82 for predicting no change", "least_change_taken_as_resolved": "0.45 eV"}}}, "known_limit": "Where a line on other endings gives only their values, their warnings weren't printed. Such an ending may have a field, charge in its bands, next to no gap or rearranged atoms, as about half of those in a test of junctions did.", "warnings": ["Nothing tests whether the two crystals would react, or whether this interface could be grown. Other faces, endings or oxygen contents can give very different values."], "caution": "Some of these results are doubtful; see the notes after them.", "substrate": {"formula": "Mo3Ga", "space_group": "Pm-3n", "lattice_lengths_A": [4.935, 4.935, 4.935], "face": "(110)", "cells_in_the_ending": 1, "outer_planes_before_relaxing": "Mo₂, Mo₂ at 0.9 Å, Mo₂ at 1.7 Å, Ga₂ at 2.6 Å", "bare_work_function_eV": 3.88}, "film": {"formula": "PdAs2", "space_group": "Pa-3", "lattice_lengths_A": [6.01, 6.01, 6.01], "face": "(110)", "cells_in_the_ending": 1, "outer_planes_before_relaxing": "As, Pd₂As₂ at 1.0 Å, As₂ at 2.1 Å", "bare_work_function_eV": 4.82}, "fit": "2 cells of PdAs₂(110) on 3 of Mo₃Ga(110), with [1-10] along [1-11], in 103.3 Å² and 168 atoms; the film is strained by +0.6% and +0.6% in the plane and −0.3% along its normal", "values": {"work_of_separation_J_per_m2": 3.76, "shortest_distance_across_A": 2.48, "contact_potential_eV": 0.94}, "standard_errors": {}, "definitions": {"work_of_separation_J_per_m2": "The energy to part the interface into two relaxed slabs, with the film still strained.", "shortest_distance_across_A": "The shortest distance between an atom of the substrate and one of the film.", "contact_potential_eV": "The film's work function less the substrate's, on the bare faces that join."}, "search": ["the learned potential PET-MAD, with D3's dispersion, relaxed 64 placings of 3 pairs of endings, and has a work of separation of 3.87 J/m² for this one", "Mo₃Ga ends, before relaxing and in one cell of its face, in Mo₂, Mo₂ at 0.9 Å, Mo₂ at 1.7 Å, Ga₂ at 2.6 Å", "PdAs₂ ends, before relaxing and in one cell of its face, in As, Pd₂As₂ at 1.0 Å, As₂ at 2.1 Å"], "other_endings": ["in the same DFT with Mo₃Ga ending in Ga, Mo₂ at 0.9 Å, Mo₂ at 1.7 Å, Mo₂ at 2.6 Å, which ranks 0.50 J/m² behind: contact potential +0.13 eV and work of separation 3.23 J/m²", "in the same DFT with Mo₃Ga ending in Ga₂, Mo₂ at 0.9 Å, Mo₂ at 1.7 Å, Mo₂ at 2.6 Å, which ranks 1.60 J/m² behind: contact potential +0.19 eV and work of separation 2.17 J/m²"], "bonding": "shortest distance across 2.48 Å (As–Mo, the film's atom first); contacts within 1.17 times their covalent radii and 0.7 Å of both atoms' shortest: As–Mo 26.1 per nm² at 2.48–3.05 Å, Pd–Mo 19.4 per nm² at 2.69–3.35 Å", "structure": {"cell_A": [[4.935, 6.979, 0.0], [-9.87, 6.979, 0.0], [0.0, 0.0, 40.32]], "symbols": "Ga Ga Mo Mo Mo Mo Mo Mo Ga Ga Mo Mo Mo Mo Mo Mo Ga Ga Mo Mo Mo Mo Mo Mo Ga Ga Mo Mo Mo Mo Mo Mo Ga Ga Mo Mo Mo Mo Mo Mo Ga Ga Mo Mo Mo Mo Mo Mo Ga Ga Mo Mo Mo Mo Mo Mo Ga Ga Mo Mo Mo Mo Mo Mo Ga Ga Mo Mo Mo Mo Mo Mo Ga Ga Mo Mo Mo Mo Mo Mo Ga Ga Mo Mo Mo Mo Mo Mo Ga Ga Mo Mo Mo Mo Mo Mo As Pd Pd As As As As Pd Pd As As As As Pd Pd As As As As Pd Pd As As As As Pd Pd As As As As Pd Pd As As As As Pd Pd As As As As Pd Pd As As As As Pd Pd As As As As Pd Pd As As As As Pd Pd As As As As Pd Pd As As As", "substrate_atoms": 96, "positions_from_the_learned_potential_A": [[-4.93, 6.95, 7.19], [-2.47, 10.5, 7.19], [-7.4, 6.2, 7.99], [-4.94, 11.25, 7.98], [-3.7, 8.72, 8.89], [-1.23, 8.72, 8.88], [-2.47, 11.41, 9.69], [-4.93, 13.02, 9.69], [-4.93, 10.47, 10.58], [-2.46, 6.98, 10.58], [-2.46, 9.59, 11.43], [-4.93, 7.86, 11.43], [-3.7, 12.21, 12.3], [-6.17, 5.23, 12.3], [-2.47, 7.85, 13.18], [-4.94, 9.6, 13.18], [-4.94, 6.98, 14.05], [-2.47, 10.47, 14.05], [-7.41, 6.11, 14.91], [-4.94, 11.34, 14.9], [-3.71, 8.72, 15.77], [-1.23, 8.72, 15.76], [-2.47, 11.35, 16.6], [-4.94, 13.08, 16.62], [-4.99, 10.39, 17.46], [-2.47, 6.97, 17.45], [-2.47, 9.53, 18.27], [-4.93, 7.89, 18.49], [-3.68, 12.03, 19.07], [-6.13, 5.24, 19.21], [-2.4, 7.76, 19.95], [-4.87, 9.75, 20.1], [-4.93, 13.93, 7.19], [2.47, 3.52, 7.19], [2.47, 6.2, 7.99], [-0.0, 4.27, 7.98], [-8.64, 8.72, 8.89], [-6.16, 8.72, 8.88], [2.47, 4.43, 9.69], [0.0, 6.04, 9.69], [0.0, 3.49, 10.58], [-7.4, 6.98, 10.58], [-7.4, 9.59, 11.43], [0.0, 0.88, 11.43], [1.23, 5.23, 12.3], [3.7, 5.23, 12.3], [-7.4, 7.85, 13.18], [-0.0, 2.62, 13.18], [0.0, 0.0, 14.05], [-7.4, 10.47, 14.05], [2.47, 6.08, 14.92], [-0.0, 4.37, 14.93], [1.22, 1.75, 15.81], [-6.19, 8.7, 15.8], [2.44, 4.31, 16.71], [0.0, 6.11, 16.68], [0.03, 3.48, 17.56], [-7.41, 7.01, 17.56], [-7.39, 9.53, 18.63], [-0.08, 0.9, 18.38], [1.24, 5.24, 19.23], [3.75, 5.3, 19.03], [-8.16, 7.3, 20.14], [-0.01, 2.68, 20.2], [0.01, 6.95, 7.19], [-2.47, 3.52, 7.19], [-2.46, 6.2, 7.99], [-4.94, 4.27, 7.98], [1.24, 8.72, 8.89], [-1.23, 1.75, 8.88], [-2.47, 4.43, 9.69], [-4.93, 6.04, 9.69], [-4.93, 3.49, 10.58], [2.47, 6.98, 10.58], [-2.46, 2.61, 11.43], [0.0, 7.86, 11.43], [-3.7, 5.23, 12.3], [-1.23, 5.23, 12.3], [2.47, 7.85, 13.18], [-0.0, 9.6, 13.18], [-0.0, 6.98, 14.05], [-2.47, 3.49, 14.05], [-2.47, 6.1, 14.89], [-4.93, 4.38, 14.92], [1.23, 8.73, 15.77], [-1.23, 1.75, 15.77], [-2.46, 4.38, 16.63], [-4.96, 6.11, 16.66], [-0.0, 10.43, 17.51], [2.42, 7.0, 17.47], [-2.46, 2.63, 18.31], [0.03, 7.89, 18.52], [-3.69, 5.25, 19.15], [-1.21, 5.27, 19.19], [2.27, 7.85, 20.06], [0.14, 9.9, 20.23], [-7.48, 7.64, 33.13], [-3.66, 8.99, 32.12], [-6.14, 5.82, 32.14], [-6.09, 9.49, 32.14], [-1.34, 8.45, 32.41], [-4.31, 4.28, 31.41], [-3.02, 11.28, 31.35], [-2.5, 5.55, 30.05], [-0.02, 9.03, 30.29], [-3.78, 7.64, 30.14], [-6.09, 6.95, 30.03], [-1.94, 10.4, 29.31], [-5.59, 10.42, 29.04], [-6.21, 5.51, 28.04], [-3.71, 9.05, 28.07], [-3.76, 13.01, 28.09], [-3.77, 4.96, 28.02], [-1.83, 7.69, 27.06], [-5.53, 7.69, 26.92], [-0.01, 9.0, 25.89], [-2.52, 5.49, 25.94], [-1.32, 11.15, 25.93], [-3.61, 10.39, 25.98], [-4.4, 6.82, 24.97], [-8.08, 6.94, 24.67], [-3.75, 8.97, 23.93], [-6.19, 5.5, 23.81], [-6.18, 9.56, 23.83], [-1.24, 8.44, 23.71], [-4.4, 4.16, 22.67], [-3.08, 11.11, 22.9], [-2.61, 5.7, 21.73], [-0.24, 7.3, 21.48], [-4.08, 7.85, 21.77], [-6.13, 6.62, 21.5], [-2.28, 10.38, 20.75], [-2.55, 4.15, 33.13], [1.27, 5.5, 32.12], [-1.21, 2.33, 32.14], [-1.15, 6.0, 32.14], [-6.27, 11.94, 32.41], [-9.25, 7.77, 31.41], [1.92, 7.79, 31.35], [-7.43, 9.04, 30.05], [-4.96, 12.52, 30.29], [1.16, 4.15, 30.14], [-1.15, 3.46, 30.03], [2.99, 6.91, 29.31], [-0.66, 6.93, 29.04], [-1.28, 2.02, 28.04], [1.22, 5.56, 28.07], [1.18, 9.52, 28.09], [-8.7, 8.45, 28.02], [-6.77, 11.18, 27.06], [-0.6, 4.2, 26.92], [-4.92, 12.54, 25.94], [-7.44, 9.01, 25.91], [3.6, 7.68, 25.92], [1.31, 6.88, 25.94], [0.5, 3.34, 24.93], [-3.16, 3.33, 24.65], [1.14, 5.52, 23.88], [-1.24, 2.0, 23.74], [-1.3, 6.03, 23.79], [-6.15, 11.96, 23.91], [-9.25, 7.72, 22.53], [1.92, 7.7, 22.61], [-7.27, 9.23, 21.66], [-4.8, 12.32, 21.74], [1.07, 4.17, 21.8], [-2.33, 3.46, 20.8], [2.81, 5.76, 21.27]], "relaxed_positions_A": [[-4.93, 6.95, 7.19], [-2.47, 10.5, 7.19], [-7.4, 6.2, 7.99], [-4.94, 11.25, 7.98], [-3.7, 8.72, 8.89], [-1.23, 8.72, 8.88], [-2.47, 11.41, 9.69], [-4.93, 13.02, 9.69], [-4.93, 10.47, 10.58], [-2.46, 6.98, 10.58], [-2.46, 9.59, 11.43], [-4.93, 7.86, 11.43], [-3.7, 12.21, 12.3], [-6.17, 5.23, 12.3], [-2.47, 7.85, 13.18], [-4.94, 9.6, 13.18], [-4.94, 6.98, 14.05], [-2.47, 10.47, 14.05], [-7.41, 6.1, 14.91], [-4.94, 11.35, 14.91], [-3.7, 8.72, 15.78], [-1.21, 8.72, 15.8], [-2.46, 11.35, 16.62], [-4.94, 13.06, 16.66], [-4.95, 10.4, 17.5], [-2.46, 6.99, 17.48], [-2.45, 9.56, 18.3], [-4.94, 7.85, 18.48], [-3.73, 12.18, 19.14], [-6.15, 5.26, 19.18], [-2.38, 7.82, 20.0], [-4.87, 9.56, 20.13], [-4.93, 13.93, 7.19], [2.47, 3.52, 7.19], [2.47, 6.2, 7.99], [-0.0, 4.27, 7.98], [-8.64, 8.72, 8.89], [-6.16, 8.72, 8.88], [2.47, 4.43, 9.69], [0.0, 6.04, 9.69], [0.0, 3.49, 10.58], [-7.4, 6.98, 10.58], [-7.4, 9.59, 11.43], [0.0, 0.88, 11.43], [1.23, 5.23, 12.3], [3.7, 5.23, 12.3], [-7.4, 7.85, 13.18], [0.0, 2.62, 13.18], [0.0, 0.0, 14.05], [-7.4, 10.47, 14.05], [2.46, 6.09, 14.93], [-0.0, 4.37, 14.94], [1.21, 1.74, 15.8], [-6.18, 8.71, 15.8], [2.45, 4.32, 16.67], [0.02, 6.11, 16.69], [-0.01, 3.45, 17.56], [-7.42, 7.0, 17.52], [-7.45, 9.55, 18.51], [-0.05, 0.81, 18.48], [1.25, 5.13, 19.26], [3.71, 5.12, 19.18], [-7.66, 7.66, 20.14], [-0.04, 2.53, 20.22], [0.01, 6.95, 7.19], [-2.47, 3.52, 7.19], [-2.46, 6.2, 7.99], [-4.94, 4.27, 7.98], [1.24, 8.72, 8.89], [-1.23, 1.75, 8.88], [-2.47, 4.43, 9.69], [-4.93, 6.04, 9.69], [-4.93, 3.49, 10.58], [2.47, 6.98, 10.58], [-2.46, 2.61, 11.43], [0.0, 7.86, 11.43], [-3.7, 5.23, 12.3], [-1.23, 5.23, 12.3], [2.47, 7.85, 13.18], [0.0, 9.6, 13.18], [0.0, 6.98, 14.05], [-2.47, 3.49, 14.05], [-2.46, 6.1, 14.91], [-4.93, 4.38, 14.93], [1.24, 8.71, 15.79], [-1.24, 1.73, 15.81], [-2.47, 4.37, 16.66], [-4.94, 6.09, 16.65], [0.01, 10.43, 17.55], [2.46, 6.92, 17.54], [-2.46, 2.56, 18.35], [0.06, 7.87, 18.52], [-3.7, 5.26, 19.19], [-1.22, 5.3, 19.2], [2.5, 7.79, 20.16], [0.09, 9.8, 20.33], [-7.46, 8.27, 33.11], [-3.64, 9.62, 32.1], [-6.12, 6.45, 32.12], [-6.06, 10.12, 32.12], [-1.31, 9.08, 32.39], [-4.29, 4.91, 31.39], [-2.99, 11.91, 31.33], [-2.47, 6.18, 30.02], [0.0, 9.66, 30.27], [-3.75, 8.27, 30.12], [-6.06, 7.59, 30.01], [-1.92, 11.03, 29.29], [-5.57, 11.05, 29.02], [-6.19, 6.14, 28.01], [-3.69, 9.68, 28.04], [-3.73, 13.64, 28.07], [-3.74, 5.59, 28.0], [-1.81, 8.32, 27.03], [-5.51, 8.32, 26.9], [-0.0, 9.63, 25.99], [-2.5, 6.15, 25.88], [-1.37, 11.75, 25.96], [-3.68, 11.01, 25.96], [-4.47, 7.35, 24.93], [-8.01, 7.54, 24.63], [-3.87, 9.61, 23.91], [-6.27, 5.92, 23.75], [-6.25, 10.25, 23.66], [-1.42, 9.2, 24.04], [-4.98, 3.88, 22.82], [-3.3, 11.74, 22.63], [-2.44, 5.89, 21.87], [0.01, 7.01, 21.2], [-3.9, 8.03, 21.99], [-5.76, 6.62, 21.34], [-2.36, 10.49, 20.74], [-2.52, 4.78, 33.11], [1.3, 6.13, 32.1], [-1.18, 2.96, 32.12], [-1.13, 6.63, 32.12], [-6.25, 12.57, 32.39], [-9.22, 8.4, 31.39], [1.94, 8.42, 31.33], [-7.41, 9.67, 30.02], [-4.93, 13.15, 30.27], [1.18, 4.78, 30.12], [-1.13, 4.1, 30.01], [3.02, 7.54, 29.29], [-0.63, 7.56, 29.02], [-1.25, 2.65, 28.01], [1.25, 6.19, 28.04], [1.2, 10.15, 28.07], [-8.68, 9.08, 28.0], [-6.74, 11.81, 27.03], [-0.57, 4.83, 26.9], [-4.9, 13.2, 25.91], [-7.41, 9.64, 25.87], [3.65, 8.35, 25.88], [1.36, 7.55, 25.94], [0.61, 4.0, 24.92], [-3.14, 3.94, 24.6], [1.24, 6.24, 23.86], [-1.14, 2.68, 23.74], [-1.17, 6.78, 23.81], [-6.13, 12.7, 23.85], [-8.86, 8.43, 22.36], [1.71, 8.43, 22.51], [-7.32, 10.2, 21.34], [-4.92, 13.3, 21.49], [-0.18, 4.57, 21.77], [-2.44, 3.51, 20.73], [2.56, 5.66, 21.49]], "largest_force_eV_per_A": 0.074}, "notes_on_the_results": {"warnings": ["The interface has rearranged, moving an atom of Pd in PdAs₂ by 2.7 Å. The work includes that, and another search could end elsewhere."]}, "run_times": ["structure search with the learned potential PET-MAD and D3 (168 atoms): 734 s on 16 vCPUs (AMD EPYC).", "r²SCAN+rVV10 relaxation of a slab in our DFT code, 8 runs (72 to 168 atoms): 101 to 1,654 s each on 16 vCPUs (AMD EPYC, Intel Xeon).", "r²SCAN+rVV10 single point of a slab in our DFT code, 3 runs (168 atoms): 357 to 739 s each on 60 vCPUs (AMD EPYC).", "r²SCAN+rVV10 single point of a slab in our DFT code, 4 runs (72 to 96 atoms): 66 to 160 s each on 16 vCPUs (AMD EPYC)."]}